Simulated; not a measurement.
{"title": "K dissolved in TiAl₃", "series": ["Guests in TiAl₃, on the Al site", "Guests in TiAl₃, on the Ti site", "K in intermetallic compounds, on a host atom's site"], "method": "Plane-wave PAW DFT in our DFT code, in a neutral periodic cell of the ideal crystal, of fixed size, at 0 K, with no zero-point energy or spin–orbit coupling. The learned potential PET-MAD-S 1.6 proposed starting structures, and gives none of the values. r²SCAN relaxed them with quicker settings: a 2×2×2 k-mesh, a smearing of 0.2 eV, coarser grids, larger cores for a host's late metals, and plane waves that fade out around 390 eV. r²SCAN's energies are single points at those structures, on a 6×6×5 mesh (interpolated from a coarser one) with that cutoff at 390 eV and a search for lower electronic and magnetic states, and are extrapolated from a smearing of 0.1 eV to none. PBEsol, RPBE and optB86b-vdW gave single points on the coarse mesh, with spin only where r²SCAN has moments and with those structures stretched to each one's own lattice, and take r²SCAN's correction for the mesh.", "definitions": "A solution energy is that of putting one guest atom in the crystal, and is positive where that costs energy. The guest comes from body-centred cubic K. A removed host atom goes to a reservoir at either of two limits. Each is where the host meets that pure element (hexagonal close-packed Ti; face-centred cubic Al) or, if that comes first, where the other element's vacancies cost nothing. Each method has its own limits, which are named as in r²SCAN. These are outer bounds, which ignore antisites, the host's other compounds and any that the guest would form. A relaxation volume is by how much the defect would swell the crystal at a fixed shape (which the bulk modulus also assumes), from the cell's pressure. The strain energy is roughly what that swelling would take off the solution energy, and hasn't been taken off. A route's highest saddle includes the making of any vacancy, and so is its activation energy in equilibrium, along its easiest direction. Routes and sites that aren't listed aren't compared, and may be lower.", "known_errors": "These solution energies haven't been checked against measurements. In compounds, activation energies were on average 51% off the measured ones, and 9 of 10 were too high. That misses our mark for the values. In tests, a final mesh 1.6 times as dense moved 9 solution energies by 0.03 eV on average (0.9% of their size, and 0.06 eV at most). Cells of twice the size moved 15 solution energies by 0.05 eV on average (1.4% of their size, and 0.19 eV at most). VASP in our DFT code's place moved 9 solution energies by 0.01 eV on average (0.3% of their size, and 0.03 eV at most).", "host": {"name": "TiAl₃", "structure": "TiAl₃ type", "space_group": "I4/mmm (139)", "r²SCAN lattice constants, Å": [3.825, 3.825, 8.56], "r²SCAN bulk modulus, GPa": 115, "supercell": "108 sites, at least 11.48 Å from their images", "formation energy, eV per atom": {"r²SCAN": -0.44, "PBEsol": -0.4, "RPBE": -0.39, "optB86b-vdW": -0.4}, "r²SCAN mean Bader charges, e": {"Ti": 0.9, "Al": -0.3}, "r²SCAN chemical potentials, in eV from the pure elements'": {"Ti-rich": {"Ti": 0.0, "Al": -0.58}, "Al-rich": {"Ti": -1.74, "Al": 0.0}}}, "sites": {"on the Ti site": {"solution energy, eV": {"against pure Ti": {"r²SCAN": 5.54, "PBEsol": 5.02, "RPBE": 5.2, "optB86b-vdW": 4.83}, "Ti-rich": {"r²SCAN": 5.54, "PBEsol": 5.02, "RPBE": 5.2, "optB86b-vdW": 4.83}, "Al-rich": {"r²SCAN": 3.8, "PBEsol": 3.4, "RPBE": 3.65, "optB86b-vdW": 3.21}}, "agreement": "r²SCAN, PBEsol, RPBE and optB86b-vdW put its value against pure Ti from 4.83 to 5.54 eV, a spread of 13% of r²SCAN's value.", "in r²SCAN": {"guest's nearest atoms' distances, Å": {"Al": [2.82, 2.82, 2.82, 2.82, 3.0, 3.0, 3.0, 3.0, 3.0, 3.0, 3.0, 3.0]}, "guest's Bader charge, e": 0.45, "guest's Bader volume, Å³": 14.1, "guest's moment, μB": 0.0, "relaxation volume, Å³": 20.3, "those distances in the perfect crystal, Å": {"Al": [2.71, 2.71, 2.71, 2.71, 2.87, 2.87, 2.87, 2.87, 2.87, 2.87, 2.87, 2.87]}, "guest's distance from the site, Å": 0.01, "largest move of a host atom, Å": 0.15, "strain energy of the fixed cell, eV": 0.09, "atoms around the guest (x y z from it, Å)": "Al 1.99 2.00 0.00; Al -2.00 -1.99 0.01; Al 1.99 -2.00 0.00; Al -2.00 1.99 0.01; Al 2.05 0.00 -2.19; Al 0.00 2.05 -2.19; Al 0.00 -2.05 -2.19; Al -2.05 0.00 -2.19; Al 2.04 0.00 2.20; Al 0.00 -2.04 2.20; Al 0.00 2.05 2.20; Al -2.05 0.00 2.20"}}, "on the Al site": {"solution energy, eV": {"against pure Al": {"r²SCAN": 4.97, "PBEsol": 4.66, "RPBE": 4.89, "optB86b-vdW": 4.49}, "Ti-rich": {"r²SCAN": 4.39, "PBEsol": 4.12, "RPBE": 4.37, "optB86b-vdW": 3.95}, "Al-rich": {"r²SCAN": 4.97, "PBEsol": 4.66, "RPBE": 4.89, "optB86b-vdW": 4.49}}, "agreement": "r²SCAN, PBEsol, RPBE and optB86b-vdW put its value against pure Al from 4.49 to 4.97 eV, a spread of 10% of r²SCAN's value.", "in r²SCAN": {"guest's nearest atoms' distances, Å": {"Ti": [2.85, 2.85, 2.85, 2.86], "Al": [2.98, 2.98, 2.98, 2.98, 2.98, 2.98, 2.98, 2.98]}, "guest's Bader charge, e": 0.43, "guest's Bader volume, Å³": 14.3, "guest's moment, μB": 0.08, "relaxation volume, Å³": 16.4, "those distances in the perfect crystal, Å": {"Ti": [2.71, 2.71, 2.71, 2.71], "Al": [2.87, 2.87, 2.87, 2.87, 2.87, 2.87, 2.87, 2.87]}, "guest's distance from the site, Å": 0.0, "largest move of a host atom, Å": 0.15, "strain energy of the fixed cell, eV": 0.06, "atoms around the guest (x y z from it, Å)": "Ti -2.01 -2.01 0.00; Ti -2.01 2.02 0.00; Ti 2.02 2.02 0.00; Ti 2.02 -2.02 0.00; Al -1.99 0.00 2.22; Al 0.00 -1.99 2.22; Al -1.99 0.00 -2.22; Al 0.00 -1.99 -2.22; Al 0.00 1.99 2.22; Al 1.99 0.00 2.22; Al 0.00 1.99 -2.22; Al 1.99 0.00 -2.22", "each Wyckoff site's energy over the lowest, with the quicker settings, eV": [["2b", 0.0], ["4d", 0.68]]}}}, "compared": {"Ti-rich": {"lowest of these sites": {"r²SCAN": "Al site", "PBEsol": "Al site", "RPBE": "Al site", "optB86b-vdW": "Al site"}, "each route's highest saddle over the guest on its lowest site, eV": {"by Al vacancies": {"r²SCAN": 2.86, "PBEsol": 2.8, "RPBE": 2.51, "optB86b-vdW": 2.61}}}, "Al-rich": {"lowest of these sites": {"r²SCAN": "Ti site", "PBEsol": "Ti site", "RPBE": "Ti site", "optB86b-vdW": "Ti site"}, "each route's highest saddle over the guest on its lowest site, eV": {"by Al vacancies": {"r²SCAN": 4.62, "PBEsol": 4.61, "RPBE": 4.27, "optB86b-vdW": 4.42}}}}, "run_times": ["r²SCAN relaxation of the perfect supercell, in our DFT code (108 atoms): 36 s on 16 vCPUs (AMD EPYC).", "r²SCAN single points at the full cutoff, on the fine mesh with a search for lower electronic states, and on the coarse mesh, in our DFT code (108 atoms): 503 s on 16 vCPUs (AMD EPYC).", "single points in PBEsol, RPBE, optB86b-vdW, in our DFT code (108 atoms): 72 s on 8 vCPUs (AMD EPYC).", "relaxations of a reference crystal or molecule in each functional, in our DFT code, 8 runs (1 to 4 atoms): 5 to 43 s each on 8 vCPUs (AMD EPYC, Intel Xeon).", "a search for single sites' forms with the learned potential PET-MAD-S 1.6, which only proposes structures, 2 runs (108 atoms): 89 to 140 s each on 4 vCPUs (AMD EPYC).", "r²SCAN relaxations of one site, in our DFT code, 2 runs (108 atoms): 41 to 92 s each on 8 vCPUs (AMD EPYC 9755).", "r²SCAN single points at the full cutoff, on the fine mesh with a search for lower electronic states, and on the coarse mesh, in our DFT code, 2 runs (108 atoms): 28 to 65 s each on one H100.", "single points in PBEsol, RPBE, optB86b-vdW, in our DFT code, 2 runs (108 atoms): 10 to 19 s each on one H100."]}